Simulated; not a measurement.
{"formula": "Sc2Mg5Zr", "space_group": "Amm2", "property": "magnetic moments under pressure", "method": {"name": "r²SCAN, from cells of slightly less and more volume with the shape and atoms relaxed, at 0 K", "program": "dft", "known_error": "In our tests of r²SCAN on three strongly magnetic metals, the net moment's fall with pressure was within 12% of the measured one in two of them, but three times too small in YFe₂, and in 29 crystals whose d ln m/d ln V was 1 or more, another meta-GGA found no magnetic order in half, and typically differed by a factor of two in the rest."}, "caution": "The crystal's structure or ground state is in some doubt; see the notes after the results.", "structure": {"cell": {"a": 4.94, "b": 7.364, "c": 9.942}, "sites": [["Sc", "2a", 0, 0, 0], ["Sc", "2b", 0.5, 0, 0.2688], ["Mg", "2a", 0, 0, 0.5178], ["Mg", "4d", 0, 0.2427, 0.2582], ["Mg", "4e", 0.5, 0.2467, 0.0122], ["Zr", "2b", 0.5, 0, 0.7573]], "relaxed_in": "r²SCAN", "starting_structure": "a calculated one from the Open Quantum Materials Database"}, "values": {"log_moment_slope_with_log_volume": 2.61, "hydrostatic_bulk_modulus_GPa": 52.8}, "ground_state": {"method": "r²SCAN", "program": "dft", "energy_above_hull_meV_per_atom": 47, "magnetic_order": "antiferromagnetic", "kind_of_order_is_decided_in_this_method": false}, "notes_on_the_results": {"notes": ["With 2% less and more volume (steps of 0.02 in ln V), and the shape and atoms relaxed, in the same magnetic order, the pressure changes by +1.10 and −1.02 GPa, which is a bulk modulus of 52.8 GPa. Each 1% of volume changes a by 0.30%, b by 0.40% and c by 0.30%.", "The integral of the spin density's size, which is 0.18 μB per atom, changes by −5.14% when squeezed and by +5.28% when stretched, so d ln m/d ln V is 2.61.", "The remaining notes are on the crystal's structure and ground state.", "The magnetic order is undecided, since the lowest states are too close to rank with confidence. DFT often gives a metal weak moments that the real one lacks, so this one's may not be real."]}, "run_times": {"this_property": ["r²SCAN relaxation in a fixed cell, 8 runs (16 atoms, 240 k-points, spin-polarised): from 34 s (2 steps) to 2.5 min (4 steps) on 16 vCPUs, summing to 10 min."]}}